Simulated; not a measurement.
{"formula": "GaN", "space_group": "P6_3mc", "property": "the bulk modulus, at the volume where the RPA's energy is least", "method": {"name": "the RPA on the bulk modulus, starting from the crystal as relaxed in r²SCAN", "program": "VASP 6.6.1; our DFT code", "by_quantity": ["bulk modulus: RPA"], "in_general": "Exact exchange plus correlation in the random-phase approximation (RPA), on r²SCAN's orbitals, at five volumes, without vibrations. The ground state's own method gives the curve's shape. Against measurements listed by Goldzak et al. (2022) and Levämäki et al. (2014), it missed on average by 2% for seven simple insulators, 4% for ten nonmagnetic transition metals and 7% for five soft metals. r²SCAN missed by 3, 8 and 6%. VASP gives the exchange and correlation energies, or our DFT code for a soft metal, and in a check the other repeats them. Our own scripts choose the cells, combine and extrapolate the runs, and fit the curve.", "caveats": ["The error is judged from the energies' scatter and their changes with the settings, and from the error of the volume, on which a modulus depends steeply. It leaves out the RPA's own error."]}, "notes": ["VASP calculated the energy by the RPA, with exact exchange, on r²SCAN's orbitals, at 9.31, 10.29, 11.37, 12.57 and 13.89 Å³ per atom. The cell's shape changes as it does under a slight pressure in r²SCAN. At each volume, r²SCAN relaxed the atoms.", "The error is judged from the energies' scatter and their changes with the settings, and from the error of the volume, on which a modulus depends steeply. It leaves out the RPA's own error. The calculations went as far as 64 k-points."], "values": {"bulk_modulus_by_the_RPA_in_GPa": 196}, "structure": {"cell": {"a": 3.183, "c": 5.183}, "sites": [["Ga", "2b", "1/3", "2/3", 0], ["N", "2b", "1/3", "2/3", 0.3769]], "relaxed_in": "r²SCAN", "starting_structure": "a calculated one from the Materials Project"}, "notes_on_the_results": {"notes": ["Bulk modulus by the RPA: 196 ± 8 GPa, at zero pressure and without vibrations. That is at 11.41 Å³ per atom, where its energy is least.", "From the same cells r²SCAN gives 197 GPa, at its own 11.37 Å³ per atom. The two methods' own moduli differ by no more than the error, so this doesn't settle which is the larger.", "At those volumes the RPA's energy lies 336, 78, 0, 59 and 230 meV per atom above the lowest of them, and r²SCAN's figures are 326, 75, 0, 65 and 239.", "r²SCAN's curve is scaled and tilted to fit the RPA's energies, which scatter about it by 1.2 meV per atom. The symmetry is kept, so nothing here tests whether the crystal is stable."], "on_the_method": {"uncertainty_of_the_calculation": {"bulk modulus": "7 GPa"}}}, "run_times": {"this_calculation": ["Our DFT code, r²SCAN relaxation in a fixed cell, 7 runs (4 atoms, 1,008 k-points): from 5 s to 12 s (both of those: 3 steps) on 4 vCPUs, summing to 59 s."]}}